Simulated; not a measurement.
{"material": "amorphous Al₀.₈Si₀.₂O₁.₆ on SiGe", "family": "amorphous insulators on silicon, germanium and other cubic channels", "design": {"channel": "SiGe", "host": "Al", "guest": "Si", "share": 0.2, "nitrogen": 0}, "what": "one cell of amorphous Al₀.₈Si₀.₂O₁.₆", "formula": "Al36O72Si9", "method": "Quenched from the melt with the learned potential PET-MAD, which also gave the vibrations, and relaxed with its cell in r²SCAN (our DFT code). The gap with vibrations is from one snapshot, so its difference from the gap at rest is noisy. A gap is at Γ. It passes over one filled level for every 20 anions, and up to as many empty ones that are spread over fewer than ten atoms. Our DFT code is version 0.2.0, and VASP is version 6.6.1, in our patched build r10. PET-MAD gives forces in two ways, as the gradient of its energy and by a quicker direct prediction, which needn't agree with it. This cell was quenched with the gradient, and the glasses in the method's own check against measurements with the direct forces. The optical permittivity is from r²SCAN in VASP.", "check_against_measurements": {"summary": "This method failed its check, against internal photoemission from one group on 12 channels and photoemission from seven groups on silicon. Between channels, a change in the insulator's conduction edge over the channel's valence edge was 0.68 eV off (root mean square), where 0.5 was allowed and predicting no change gives 0.70. A change of insulator was 0.69 eV off for electrons, against 0.64, and 0.87 for holes, against 0.92. Without silica, both were about twice as far off as predicting no change. Against internal photoemission, the conduction edges of insulators other than silica lay 0.5 eV too low on silicon, on average, and 0.5 eV too high on germanium. Barriers for holes were 0.7 eV too high on average, and Al₂O₃'s and HfO₂'s on silicon 0.9 to 2.3 eV too high. Nine of the alloy channels weren't compared, SiGe among them. The channel's gap, which the barrier for electrons subtracts, is unchecked, as are the density, the permittivity and the bonds.", "properties": {}}, "caveats": ["By our own rule, a cell is partly crystallised if its cations' strongest Bragg peak is over half a perfect crystal's. Glassy ones have 0.15 to 0.4 of it, and some lie between.", "The hybrid's gaps of these glasses can miss those of real films by about 2 eV either way. Silica's is 9.9 eV against a measured 8.9 (Afanas'ev and Stesmans, 2000)."], "quench_ps": 13.8, "partly_crystallised": false, "density_g_cm3": 2.569, "optical_permittivity_zz": 2.421, "gap_ev": {"r2scan": 4.646, "hse06": 5.751, "dielectric_dependent_pbe0": 8.155, "dielectric_dependent_pbe0_with_vibrations": 8.1}, "cations": {"Al": {"anions_around": 4.361, "median_bond_angstrom": 1.794}, "Si": {"anions_around": 4.0, "median_bond_angstrom": 1.619}}, "largest_force_left_ev_angstrom": 0.034, "structure_from_learned_potential": {"lattice_angstrom": [[11.599, 0.0, 0.0], [0.0, 11.599, 0.0], [0.0, 0.0, 11.599]], "sites_fractional": [["O", 0.3562, 0.5251, 0.0428], ["O", 0.1577, 0.3321, 0.3305], ["O", 0.7927, 0.7413, 0.9407], ["O", 0.108, 0.2996, 0.0188], ["Al", 0.4459, 0.6927, 0.5055], ["O", 0.2943, 0.5391, 0.287], ["O", 0.0205, 0.0997, 0.9358], ["Al", 0.8312, 0.5802, 0.1967], ["Al", 0.8025, 0.9788, 0.6388], ["Al", 0.4116, 0.3628, 0.0537], ["O", 0.6164, 0.077, 0.1306], ["Al", 0.5785, 0.0136, 0.8143], ["Al", 0.0045, 0.619, 0.417], ["O", 0.274, 0.8945, 0.7829], ["Al", 0.8988, 0.486, 0.5846], ["O", 0.2852, 0.4751, 0.7599], ["Al", 0.6979, 0.7773, 0.2944], ["Al", 0.432, 0.6397, 0.9743], ["Al", 0.9386, 0.3148, 0.7709], ["Al", 0.121, 0.3242, 0.1746], ["O", 0.7649, 0.5484, 0.5586], ["O", 0.8567, 0.0735, 0.534], ["O", 0.7572, 0.2584, 0.2513], ["O", 0.7206, 0.6858, 0.4098], ["Al", 0.3875, 0.8447, 0.8682], ["Al", 0.2386, 0.5277, 0.1414], ["O", 0.8241, 0.9728, 0.08], ["O", 0.0231, 0.8724, 0.2323], ["O", 0.796, 0.8747, 0.5266], ["O", 0.4257, 0.204, 0.0573], ["O", 0.0922, 0.2655, 0.7934], ["Al", 0.7918, 0.7176, 0.5451], ["O", 0.4822, 0.3967, 0.6674], ["Si", 0.2076, 0.9592, 0.6817], ["Si", 0.4404, 0.8784, 0.3256], ["O", 0.498, 0.1631, 0.54], ["Al", 0.3008, 0.6164, 0.7317], ["Al", 0.9158, 0.2054, 0.5718], ["O", 0.8853, 0.5372, 0.0615], ["O", 0.5568, 0.8143, 0.291], ["O", 0.3923, 0.7816, 0.0151], ["O", 0.3652, 0.7634, 0.3823], ["O", 0.6824, 0.038, 0.916], ["O", 0.5334, 0.7935, 0.5594], ["O", 0.4702, 0.1189, 0.7899], ["Al", 0.5277, 0.1899, 0.1693], ["Si", 0.6924, 0.9977, 0.0476], ["O", 0.9494, 0.6963, 0.8112], ["O", 0.279, 0.0696, 0.6274], ["O", 0.0573, 0.5547, 0.9158], ["O", 0.4435, 0.9787, 0.42], ["O", 0.6145, 0.8717, 0.0586], ["Si", 0.526, 0.0959, 0.4208], ["Al", 0.1752, 0.7264, 0.5747], ["Si", 0.0447, 0.7452, 0.1851], ["O", 0.9899, 0.4932, 0.7074], ["Si", 0.884, 0.2167, 0.2852], ["O", 0.1489, 0.6575, 0.7149], ["O", 0.2891, 0.3589, 0.1656], ["O", 0.8742, 0.3415, 0.6281], ["O", 0.6169, 0.3889, 0.4221], ["Al", 0.6053, 0.8373, 0.6754], ["Al", 0.6732, 0.7291, 0.0339], ["O", 0.7958, 0.8877, 0.3015], ["Al", 0.7911, 0.9934, 0.4143], ["O", 0.6568, 0.0553, 0.4129], ["O", 0.9413, 0.6755, 0.54], ["O", 0.4238, 0.9861, 0.9584], ["O", 0.1455, 0.6748, 0.4334], ["O", 0.0996, 0.044, 0.7205], ["O", 0.8825, 0.9302, 0.7652], ["O", 0.9113, 0.3654, 0.9052], ["O", 0.9011, 0.1635, 0.7294], ["O", 0.3107, 0.2629, 0.6981], ["Al", 0.0011, 0.4332, 0.0039], ["Al", 0.8967, 0.9522, 0.2081], ["Al", 0.4588, 0.9012, 0.0802], ["Al", 0.6567, 0.3663, 0.2745], ["O", 0.8876, 0.0755, 0.2993], ["O", 0.5253, 0.8673, 0.8017], ["Al", 0.9254, 0.6553, 0.9687], ["Al", 0.9699, 0.0518, 0.8047], ["O", 0.3675, 0.3696, 0.4482], ["Al", 0.0565, 0.3304, 0.4407], ["O", 0.9838, 0.2632, 0.2016], ["Al", 0.6733, 0.5382, 0.4347], ["O", 0.5763, 0.6274, 0.9948], ["O", 0.7419, 0.4966, 0.2858], ["O", 0.9619, 0.6484, 0.2696], ["Al", 0.4923, 0.4105, 0.5144], ["Si", 0.1162, 0.1996, 0.9211], ["O", 0.6591, 0.9842, 0.6853], ["Al", 0.4074, 0.1501, 0.6534], ["O", 0.3201, 0.6686, 0.5897], ["O", 0.1784, 0.6957, 0.1952], ["Si", 0.3794, 0.3744, 0.7599], ["O", 0.7337, 0.7516, 0.6947], ["O", 0.3859, 0.9247, 0.2076], ["O", 0.0052, 0.7423, 0.0555], ["O", 0.0787, 0.2389, 0.5631], ["Al", 0.8313, 0.7902, 0.8026], ["O", 0.5208, 0.565, 0.4814], ["O", 0.2429, 0.1479, 0.906], ["O", 0.0967, 0.4734, 0.1315], ["Al", 0.2532, 0.6776, 0.3266], ["O", 0.922, 0.2598, 0.4166], ["Al", 0.1703, 0.191, 0.678], ["Al", 0.389, 0.1339, 0.9277], ["O", 0.3829, 0.6836, 0.8332], ["O", 0.4906, 0.1759, 0.3121], ["O", 0.7411, 0.7001, 0.1684], ["Si", 0.0421, 0.5943, 0.7825], ["O", 0.4139, 0.3441, 0.8937], ["O", 0.5458, 0.3486, 0.1636], ["O", 0.1625, 0.8711, 0.586], ["O", 0.0009, 0.4727, 0.4621], ["Al", 0.3013, 0.3874, 0.3219]]}, "structure_after_r2scan": {"lattice_angstrom": [[11.249, 0.093, 0.04], [0.093, 11.745, 0.119], [0.04, 0.119, 11.629]], "sites_fractional": [["O", 0.3544, 0.5239, 0.0389], ["O", 0.1596, 0.3311, 0.3316], ["O", 0.7888, 0.7437, 0.9445], ["O", 0.1058, 0.2962, 0.0197], ["Al", 0.44, 0.7022, 0.5066], ["O", 0.3026, 0.5336, 0.2828], ["O", 0.0194, 0.0959, 0.9414], ["Al", 0.8329, 0.5822, 0.1968], ["Al", 0.8027, 0.9848, 0.6457], ["Al", 0.4143, 0.3662, 0.0562], ["O", 0.638, 0.0879, 0.1282], ["Al", 0.5697, 0.0095, 0.8289], ["Al", 0.0045, 0.6158, 0.4156], ["O", 0.2661, 0.8882, 0.777], ["Al", 0.8972, 0.4701, 0.5917], ["O", 0.2748, 0.4723, 0.7545], ["Al", 0.7076, 0.7829, 0.2991], ["Al", 0.4276, 0.6416, 0.9736], ["Al", 0.9238, 0.2976, 0.7816], ["Al", 0.1232, 0.3229, 0.1751], ["O", 0.777, 0.5565, 0.5622], ["O", 0.8558, 0.0748, 0.535], ["O", 0.7503, 0.2606, 0.2588], ["O", 0.7325, 0.6916, 0.4156], ["Al", 0.3817, 0.8243, 0.8472], ["Al", 0.2356, 0.5276, 0.1413], ["O", 0.8343, 0.9628, 0.0838], ["O", 0.0371, 0.8669, 0.2269], ["O", 0.7977, 0.8793, 0.5351], ["O", 0.4413, 0.2138, 0.0572], ["O", 0.085, 0.2575, 0.7962], ["Al", 0.8038, 0.7244, 0.5507], ["O", 0.4818, 0.4008, 0.6687], ["Si", 0.2023, 0.9564, 0.6742], ["Si", 0.4375, 0.8804, 0.3166], ["O", 0.4953, 0.157, 0.5319], ["Al", 0.2944, 0.612, 0.7221], ["Al", 0.9122, 0.203, 0.5743], ["O", 0.878, 0.5349, 0.0613], ["O", 0.5639, 0.8231, 0.2949], ["O", 0.3854, 0.7895, 0.9974], ["O", 0.3661, 0.7644, 0.3748], ["O", 0.6955, 0.0269, 0.9129], ["O", 0.5217, 0.8053, 0.5612], ["O", 0.4785, 0.1292, 0.7845], ["Al", 0.5464, 0.1988, 0.1684], ["Si", 0.7009, 0.9969, 0.0478], ["O", 0.9388, 0.6855, 0.8108], ["O", 0.2792, 0.0674, 0.6282], ["O", 0.0541, 0.5465, 0.9155], ["O", 0.4312, 0.9838, 0.4043], ["O", 0.6134, 0.8774, 0.0631], ["Si", 0.5213, 0.094, 0.4124], ["Al", 0.1427, 0.7268, 0.5684], ["Si", 0.0493, 0.7408, 0.1801], ["O", 0.9913, 0.4886, 0.7059], ["Si", 0.8821, 0.2163, 0.2888], ["O", 0.141, 0.6591, 0.7158], ["O", 0.291, 0.3569, 0.1655], ["O", 0.8643, 0.3325, 0.638], ["O", 0.6229, 0.3987, 0.432], ["Al", 0.6044, 0.845, 0.671], ["Al", 0.671, 0.736, 0.0426], ["O", 0.812, 0.8862, 0.3108], ["Al", 0.7953, 0.9922, 0.4185], ["O", 0.6549, 0.0481, 0.4059], ["O", 0.9656, 0.6948, 0.5391], ["O", 0.4494, 0.0086, 0.9535], ["O", 0.1485, 0.6687, 0.4245], ["O", 0.095, 0.0421, 0.7213], ["O", 0.8852, 0.924, 0.7683], ["O", 0.901, 0.3597, 0.9097], ["O", 0.8895, 0.152, 0.7353], ["O", 0.308, 0.2617, 0.6937], ["Al", 0.9946, 0.4279, 0.0043], ["Al", 0.9081, 0.9527, 0.2123], ["Al", 0.4523, 0.9067, 0.0644], ["Al", 0.6561, 0.3759, 0.2831], ["O", 0.8925, 0.0766, 0.3005], ["O", 0.5229, 0.8635, 0.8007], ["Al", 0.9221, 0.651, 0.9683], ["Al", 0.9665, 0.0441, 0.8141], ["O", 0.3695, 0.3749, 0.4511], ["Al", 0.0565, 0.3294, 0.4419], ["O", 0.982, 0.2649, 0.2036], ["Al", 0.6792, 0.5474, 0.4398], ["O", 0.5727, 0.6351, 0.0083], ["O", 0.7453, 0.5023, 0.2919], ["O", 0.9648, 0.6464, 0.2675], ["Al", 0.4922, 0.4227, 0.518], ["Si", 0.1159, 0.1958, 0.9255], ["O", 0.6552, 0.9866, 0.6914], ["Al", 0.4101, 0.1491, 0.6506], ["O", 0.3089, 0.6716, 0.5841], ["O", 0.1861, 0.6856, 0.1868], ["Si", 0.3729, 0.372, 0.7562], ["O", 0.7313, 0.7512, 0.6945], ["O", 0.3811, 0.9169, 0.1951], ["O", 0.0062, 0.7351, 0.0523], ["O", 0.0759, 0.2375, 0.5656], ["Al", 0.8256, 0.7891, 0.8054], ["O", 0.5225, 0.5757, 0.4858], ["O", 0.2476, 0.1471, 0.9101], ["O", 0.0928, 0.4692, 0.1311], ["Al", 0.2607, 0.6709, 0.3217], ["O", 0.9184, 0.2609, 0.4192], ["Al", 0.1678, 0.1861, 0.6813], ["Al", 0.4009, 0.1561, 0.9238], ["O", 0.3815, 0.671, 0.8266], ["O", 0.4911, 0.1809, 0.3064], ["O", 0.7446, 0.7054, 0.1739], ["Si", 0.0378, 0.5871, 0.7823], ["O", 0.4058, 0.3358, 0.8904], ["O", 0.5487, 0.3594, 0.1686], ["O", 0.1544, 0.8723, 0.5796], ["O", 0.9968, 0.4711, 0.4657], ["Al", 0.3079, 0.3839, 0.3208]]}, "run_times": ["r²SCAN and HSE06 on the channel's crystal in our DFT code (8 atoms): 40 s on 16 vCPUs (AMD EPYC).", "melt and quench of the insulator on the channel with PET-MAD, 10 runs (247 atoms): 644 to 1,574 s each on 16 vCPUs (AMD EPYC, Intel Xeon).", "r²SCAN relaxation of the stack in our DFT code, 10 runs (247 atoms): 149 to 341 s each on 16 vCPUs (AMD EPYC, Intel Xeon).", "melt, quench and vibrations of the glass with PET-MAD, on its energy's gradient, 6 runs (117 atoms): 5,749 to 5,872 s each on 4 vCPUs (AMD EPYC).", "r²SCAN relaxation of the glass in our DFT code, 6 runs (117 atoms): 71 to 146 s each on 16 vCPUs (AMD EPYC).", "levels of the glass in our DFT code, once with HSE06 and twice with dielectric-dependent PBE0, 6 runs (117 atoms): 137 to 496 s each on 16 vCPUs (AMD EPYC, Intel Xeon)."]}